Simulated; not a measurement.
{"material": "amorphous Si₀.₈Ti₀.₂O₂ on monolayer MoSe₂", "family": "amorphous insulators on monolayer channels", "design": {"channel": "MoSe2", "host": "Si", "guest": "Ti", "share": 0.2, "nitrogen": 0}, "what": "one periodic stack of amorphous Si₀.₈Ti₀.₂O₂ and monolayer MoSe₂, with two interfaces", "formula": "Mo12Ti9H8O94Se24Si36", "method": "A stack is periodic, with one perfect trigonal prismatic sheet of 12 formula units between the two faces of a film of the insulator. The film was melted and quenched alone by the learned potential PET-MAD, with every mass set to 25 u, and four hydrogens on each face, which extra anions balance (two H₂O in an oxide). Restraints kept it within 21 Å, the anions apart, and each hydrogen on an anion near its face. That potential, with D3's dispersion, laid the sheet on the film and set the stack's height. Then r²SCAN+rVV10 relaxed its atoms for up to about eight steps at Γ, and r²SCAN at one other k-point lined up the sheet and the film's middle by the potentials at their atoms. The insulator's edges are medians over 6 cells of the glass alone, which PET-MAD quenched and r²SCAN relaxed. They are from PBE0 with 1/ε∞ of exact exchange, in one snapshot of PET-MAD's zero-point and 300 K vibrations. The sheet is cut from the 2H crystal, as r²SCAN+rVV10 relaxes that. Its edges are the free sheet's in HSE06, each moved as spin–orbit coupling moves r²SCAN's. The code is our DFT code, but for the crystal, the spin–orbit shifts and the glass's ε∞, which are VASP's. VASP is version 6.6.1, in our patched build r9 for the channel, and its unpatched build for the permittivity. Stacks and cells of the glass are tested by their structures, with limits of our own, and those that fail are left out of the means. A stack fails if its film flew apart in the melt, if its film is polarised, if it holds a molecule of N₂, or if it partly crystallised. A cell of the glass fails for either of the last two reasons, and also counts as partly crystallised if neighbouring cations' bond-order vectors q₆ overlap by over 0.5 on average. One with a bond between two anions is also run in r²SCAN on 2×2×2 k-points, and fails unless it has a gap of at least 0.5 eV there. Any that fail several tests are counted under only one. The method's own check against measurements was made without these tests. A film counts as polarised if its ions' formal charges, such as −2 for O, add up to a dipole of over 15 e Å, or if its potential varies by over 1 eV with depth. That potential is r²SCAN's at the atoms, less the bulk glass's, averaged over each of six layers 3 Å deep, and without the part that the two surfaces share in the median of this design's films.", "check_against_measurements": {"summary": "This method failed its check, against 20 barriers for holes by photoemission on MoS₂ and WS₂ of one or more layers. A change of insulator was 1.31 eV off (root mean square), where 0.5 was allowed and predicting no change gives 1.28. The values were 1.0 eV off, and the worst, one each of TiO₂ and ZnO, 2.5 eV. Three changes of channel on silica were 0.95 eV off, against 0.57. Six conduction edges by internal photoemission were from 0.4 eV too low to 1.4 eV too high. These figures are from before hydrogen was tethered to the anions in the melt. The channel's gap, which the barrier for electrons subtracts, is unchecked, as are the density, the permittivity and the bonds.", "properties": {}}, "caveats": ["A stack has a gap if r²SCAN gives it over 0.3 eV at its one k-point. The others are averaged in, and the mean is unsound if they are the majority.", "By our own rule, a cell is partly crystallised if its cations' strongest Bragg peak is over half a perfect crystal's. Glassy ones have 0.15 to 0.4 of it, and some lie between.", "The hybrid's gaps of these glasses can miss those of real films by about 2 eV either way. Silica's is 9.9 eV against a measured 8.9 (Afanas'ev and Stesmans, 2000).", "The quick quench leaves defects in some films, such as molecules of water, or silicon with under four anions."], "caution": "Some of these results are doubtful; see the notes after them.", "this_stack": {"electron_barrier_ev": 1.529, "hole_barrier_ev": 4.428, "r2scan_gap_at_one_k_point_ev": 1.714}, "mean_of_all_stacks": {"electron_barrier_ev": 1.491, "hole_barrier_ev": 4.467, "percent_with_a_gap": 100.0}, "stacks_in_the_mean": "12 of 16", "partly_crystallised": false, "strongest_bragg_peak_of_the_cations": 0.206, "closest_pair_across_without_hydrogen": {"atoms": "Se–O", "angstrom": 3.02}, "hydrogens_on_no_anion": 0, "oxygens_with_two_or_more_hydrogens": 1, "silicons_with_under_four_anions": 0, "quench_ps": 14.4, "structure_from_learned_potential": {"lattice_angstrom": [[11.46, 0.0, 0.0], [-5.73, 9.924, 0.0], [0.0, 0.0, 27.35]], "sites_fractional": [["Mo", 0.159, 0.6594, 0.0574], ["Se", 0.8262, 0.3248, 0.9974], ["Se", 0.8232, 0.3233, 0.118], ["Mo", 0.3256, 0.9916, 0.0573], ["Se", 0.9922, 0.658, 0.9966], ["Se", 0.9925, 0.6615, 0.117], ["Mo", 0.1579, 0.1576, 0.0581], ["Se", 0.8241, 0.8249, 0.9964], ["Se", 0.8252, 0.8236, 0.1173], ["Mo", 0.3248, 0.4916, 0.0578], ["Se", 0.9903, 0.1572, 0.9981], ["Se", 0.9904, 0.1562, 0.1189], ["Mo", 0.4915, 0.8245, 0.0572], ["Se", 0.1571, 0.4911, 0.9979], ["Se", 0.1585, 0.4926, 0.1185], ["Mo", 0.4927, 0.325, 0.0577], ["Se", 0.1597, 0.9931, 0.9968], ["Se", 0.1581, 0.9908, 0.1178], ["Mo", 0.6585, 0.6581, 0.0572], ["Se", 0.3245, 0.3246, 0.9977], ["Se", 0.3256, 0.3251, 0.1183], ["Mo", 0.8238, 0.9899, 0.0578], ["Se", 0.4904, 0.6572, 0.9966], ["Se", 0.4919, 0.6579, 0.1174], ["Mo", 0.6581, 0.1574, 0.0574], ["Se", 0.3251, 0.8249, 0.9964], ["Se", 0.326, 0.8256, 0.118], ["Mo", 0.8262, 0.4918, 0.0578], ["Se", 0.4924, 0.1586, 0.9971], ["Se", 0.4919, 0.1581, 0.1179], ["Mo", 0.9919, 0.8258, 0.0566], ["Se", 0.6604, 0.4917, 0.9976], ["Se", 0.6592, 0.492, 0.1182], ["Mo", 0.9911, 0.3241, 0.0585], ["Se", 0.6581, 0.9912, 0.9966], ["Se", 0.6573, 0.9903, 0.118], ["Si", 0.6168, 0.8255, 0.7247], ["O", 0.8302, 0.3481, 0.2892], ["O", 0.6788, 0.5456, 0.3521], ["O", 0.773, 0.1505, 0.4445], ["O", 0.0974, 0.4217, 0.3082], ["Si", 0.3194, 0.7873, 0.587], ["Si", 0.9569, 0.1413, 0.7281], ["O", 0.4649, 0.112, 0.6707], ["Ti", 0.03, 0.7588, 0.8219], ["Si", 0.566, 0.2713, 0.6826], ["Ti", 0.3546, 0.3655, 0.4887], ["O", 0.3638, 0.3042, 0.354], ["O", 0.6864, 0.9261, 0.6786], ["Si", 0.3408, 0.026, 0.8263], ["O", 0.549, 0.8408, 0.315], ["O", 0.6501, 0.3154, 0.384], ["O", 0.5878, 0.8909, 0.7726], ["Si", 0.322, 0.6449, 0.7273], ["O", 0.9699, 0.2625, 0.5147], ["O", 0.5944, 0.646, 0.2833], ["Ti", 0.9493, 0.2543, 0.3124], ["O", 0.9039, 0.8538, 0.5192], ["O", 0.2215, 0.6848, 0.6996], ["O", 0.7168, 0.3431, 0.8756], ["O", 0.9459, 0.1963, 0.3748], ["Si", 0.4396, 0.7748, 0.4938], ["O", 0.9234, 0.8608, 0.626], ["O", 0.904, 0.0183, 0.4508], ["O", 0.453, 0.3358, 0.5327], ["O", 0.9499, 0.8303, 0.4238], ["O", 0.3346, 0.7945, 0.5276], ["O", 0.98, 0.8854, 0.7208], ["O", 0.719, 0.7721, 0.7424], ["O", 0.3359, 0.6978, 0.7831], ["O", 0.7088, 0.7514, 0.4544], ["O", 0.4467, 0.1299, 0.8683], ["Si", 0.0385, 0.6385, 0.356], ["O", 0.5943, 0.3639, 0.6337], ["O", 0.2327, 0.3982, 0.5203], ["O", 0.5479, 0.1345, 0.4558], ["Si", 0.2923, 0.1786, 0.3911], ["O", 0.7153, 0.5205, 0.4455], ["O", 0.837, 0.0911, 0.5888], ["Ti", 0.824, 0.7303, 0.5669], ["Si", 0.6441, 0.9839, 0.3399], ["O", 0.1388, 0.3142, 0.8994], ["Si", 0.6438, 0.5385, 0.2947], ["O", 0.0157, 0.7148, 0.671], ["O", 0.9031, 0.8878, 0.3159], ["O", 0.1448, 0.0734, 0.3708], ["Si", 0.3307, 0.0486, 0.6357], ["O", 0.4717, 0.8067, 0.8631], ["O", 0.9274, 0.5952, 0.8531], ["Si", 0.4243, 0.2841, 0.774], ["O", 0.7748, 0.5507, 0.2654], ["Si", 0.4544, 0.8378, 0.8071], ["Si", 0.5427, 0.1589, 0.3977], ["O", 0.3389, 0.9326, 0.6038], ["O", 0.7049, 0.298, 0.7075], ["Ti", 0.4592, 0.3619, 0.5975], ["O", 0.3375, 0.1826, 0.611], ["O", 0.8113, 0.9253, 0.2189], ["O", 0.0173, 0.5971, 0.2983], ["O", 0.1151, 0.2268, 0.7415], ["Si", 0.7343, 0.4785, 0.3915], ["O", 0.4643, 0.529, 0.6022], ["O", 0.5548, 0.3414, 0.8095], ["Si", 0.8484, 0.3503, 0.7343], ["Si", 0.3688, 0.3082, 0.295], ["Si", 0.6452, 0.5962, 0.4728], ["O", 0.1697, 0.6638, 0.601], ["O", 0.3262, 0.1249, 0.7867], ["O", 0.3461, 0.6313, 0.2782], ["Si", 0.2149, 0.3692, 0.7662], ["Si", 0.5578, 0.2909, 0.8646], ["O", 0.4866, 0.512, 0.4589], ["O", 0.2414, 0.5802, 0.8876], ["O", 0.5017, 0.3614, 0.9027], ["O", 0.0061, 0.1687, 0.2742], ["Ti", 0.0067, 0.5454, 0.5748], ["Si", 0.8556, 0.2216, 0.5578], ["O", 0.727, 0.9595, 0.3827], ["O", 0.7597, 0.0783, 0.2993], ["O", 0.4724, 0.7052, 0.7055], ["Ti", 0.8159, 0.9637, 0.6326], ["O", 0.2524, 0.4835, 0.7257], ["O", 0.932, 0.5032, 0.21], ["Si", 0.6452, 0.0885, 0.4816], ["O", 0.2814, 0.2295, 0.4448], ["O", 0.1907, 0.909, 0.8439], ["Si", 0.8723, 0.8713, 0.7614], ["Ti", 0.0169, 0.8998, 0.3641], ["O", 0.5734, 0.0646, 0.3611], ["O", 0.5424, 0.7888, 0.2195], ["Si", 0.1025, 0.4038, 0.4992], ["Si", 0.0277, 0.8625, 0.6682], ["O", 0.8892, 0.02, 0.7684], ["O", 0.8941, 0.5387, 0.3818], ["Si", 0.8662, 0.8646, 0.4626], ["O", 0.2995, 0.1643, 0.2673], ["O", 0.346, 0.3655, 0.7857], ["Si", 0.8878, 0.5061, 0.2658], ["O", 0.4951, 0.6931, 0.5261], ["O", 0.1397, 0.3946, 0.8115], ["Ti", 0.8622, 0.9898, 0.2742], ["O", 0.0886, 0.7965, 0.3521], ["O", 0.7059, 0.1631, 0.533], ["O", 0.3077, 0.5273, 0.3665], ["O", 0.387, 0.1116, 0.3886], ["Si", 0.0674, 0.6469, 0.7109], ["O", 0.1562, 0.6293, 0.3839], ["O", 0.9471, 0.082, 0.6737], ["O", 0.0644, 0.7047, 0.7654], ["Si", 0.1301, 0.4488, 0.865], ["O", 0.9026, 0.3601, 0.589], ["Si", 0.5182, 0.6851, 0.5851], ["O", 0.9111, 0.8164, 0.81], ["O", 0.4805, 0.3137, 0.719], ["O", 0.8874, 0.2335, 0.7316], ["Si", 0.8624, 0.4321, 0.8477], ["O", 0.6838, 0.6028, 0.5305], ["O", 0.2958, 0.3919, 0.2808], ["O", 0.966, 0.4859, 0.7083], ["O", 0.4146, 0.9542, 0.801], ["O", 0.5673, 0.9248, 0.4825], ["O", 0.9707, 0.3975, 0.873], ["O", 0.6832, 0.7777, 0.5969], ["O", 0.1845, 0.9739, 0.6623], ["O", 0.3614, 0.6897, 0.4448], ["O", 0.9126, 0.6347, 0.5717], ["O", 0.8403, 0.3874, 0.7909], ["O", 0.5258, 0.3892, 0.2787], ["O", 0.1411, 0.4384, 0.4414], ["Si", 0.8439, 0.0842, 0.4139], ["O", 0.073, 0.5215, 0.5181], ["O", 0.434, 0.7543, 0.6083], ["Si", 0.2605, 0.4935, 0.3095], ["Si", 0.244, 0.5734, 0.4108], ["Si", 0.5086, 0.7247, 0.2736], ["H", 0.0205, 0.5152, 0.2052], ["H", 0.6396, 0.8377, 0.212], ["H", 0.7355, 0.2833, 0.2859], ["H", 0.204, 0.1257, 0.2626], ["H", 0.2226, 0.3421, 0.9173], ["H", 0.5534, 0.4582, 0.9036], ["H", 0.1145, 0.2325, 0.8813], ["H", 0.3912, 0.7225, 0.8747]]}, "structure_after_r2scan": {"lattice_angstrom": [[11.46, 0.0, 0.0], [-5.73, 9.924, 0.0], [0.0, 0.0, 27.35]], "sites_fractional": [["Mo", 0.1033, 0.6611, 0.058], ["Se", 0.7698, 0.3269, 0.9978], ["Se", 0.7692, 0.3258, 0.1192], ["Mo", 0.27, 0.9935, 0.0584], ["Se", 0.9366, 0.66, 0.997], ["Se", 0.9375, 0.6632, 0.1186], ["Mo", 0.1027, 0.1594, 0.0582], ["Se", 0.7685, 0.8263, 0.9968], ["Se", 0.7692, 0.8259, 0.1181], ["Mo", 0.2707, 0.4942, 0.0576], ["Se", 0.9358, 0.1596, 0.9975], ["Se", 0.936, 0.159, 0.1191], ["Mo", 0.4361, 0.8261, 0.0578], ["Se", 0.1021, 0.4934, 0.9975], ["Se", 0.1049, 0.4938, 0.118], ["Mo", 0.4382, 0.326, 0.0586], ["Se", 0.1038, 0.9937, 0.9971], ["Se", 0.1023, 0.993, 0.1189], ["Mo", 0.6021, 0.6606, 0.0582], ["Se", 0.2721, 0.3265, 0.9983], ["Se", 0.2704, 0.3269, 0.1187], ["Mo", 0.7692, 0.9928, 0.0579], ["Se", 0.4364, 0.6604, 0.9965], ["Se", 0.4348, 0.6592, 0.1186], ["Mo", 0.6029, 0.1594, 0.0584], ["Se", 0.27, 0.8273, 0.997], ["Se", 0.2701, 0.8266, 0.1189], ["Mo", 0.7715, 0.4943, 0.0588], ["Se", 0.4368, 0.1591, 0.9977], ["Se", 0.4367, 0.1593, 0.1195], ["Mo", 0.9362, 0.8271, 0.0575], ["Se", 0.6055, 0.4953, 0.999], ["Se", 0.604, 0.4943, 0.1195], ["Mo", 0.936, 0.3262, 0.0584], ["Se", 0.6027, 0.9933, 0.9971], ["Se", 0.6027, 0.9923, 0.1189], ["Si", 0.6252, 0.8221, 0.7234], ["O", 0.8544, 0.3488, 0.2873], ["O", 0.697, 0.5501, 0.3544], ["O", 0.792, 0.1529, 0.4436], ["O", 0.1209, 0.4268, 0.3078], ["Si", 0.3341, 0.7912, 0.5856], ["Si", 0.9647, 0.1384, 0.7283], ["O", 0.4749, 0.1118, 0.6694], ["Ti", 0.0372, 0.7541, 0.8206], ["Si", 0.5749, 0.2708, 0.6821], ["Ti", 0.3717, 0.3669, 0.4899], ["O", 0.372, 0.3063, 0.3553], ["O", 0.6962, 0.926, 0.6778], ["Si", 0.348, 0.0195, 0.8234], ["O", 0.5746, 0.847, 0.313], ["O", 0.6694, 0.3184, 0.3846], ["O", 0.5952, 0.8842, 0.7718], ["Si", 0.3309, 0.6386, 0.7253], ["O", 0.9889, 0.2625, 0.5141], ["O", 0.6136, 0.6459, 0.2842], ["Ti", 0.974, 0.2587, 0.3125], ["O", 0.917, 0.8562, 0.5202], ["O", 0.2302, 0.679, 0.6979], ["O", 0.7247, 0.338, 0.8733], ["O", 0.9685, 0.2018, 0.3754], ["Si", 0.4579, 0.7786, 0.4933], ["O", 0.9333, 0.859, 0.6261], ["O", 0.9215, 0.0187, 0.4503], ["O", 0.4736, 0.3405, 0.5334], ["O", 0.9656, 0.8259, 0.4262], ["O", 0.3525, 0.8002, 0.5263], ["O", 0.9907, 0.8833, 0.7203], ["O", 0.728, 0.7679, 0.7396], ["O", 0.3444, 0.6896, 0.7811], ["O", 0.7238, 0.7525, 0.4544], ["O", 0.4572, 0.1203, 0.8647], ["Si", 0.0562, 0.6373, 0.358], ["O", 0.6043, 0.3646, 0.6331], ["O", 0.2507, 0.3976, 0.5241], ["O", 0.5641, 0.133, 0.4543], ["Si", 0.3093, 0.1798, 0.3921], ["O", 0.7302, 0.5203, 0.4473], ["O", 0.8525, 0.0918, 0.5879], ["Ti", 0.8378, 0.7306, 0.567], ["Si", 0.667, 0.9898, 0.3384], ["O", 0.1301, 0.3059, 0.8981], ["Si", 0.6621, 0.5384, 0.2967], ["O", 0.027, 0.7132, 0.6696], ["O", 0.9214, 0.8847, 0.3194], ["O", 0.1596, 0.0717, 0.3746], ["Si", 0.3404, 0.0494, 0.6348], ["O", 0.4729, 0.8048, 0.8616], ["O", 0.9359, 0.5922, 0.8523], ["Si", 0.4312, 0.2803, 0.7734], ["O", 0.7929, 0.5503, 0.268], ["Si", 0.4591, 0.8318, 0.805], ["Si", 0.5615, 0.1612, 0.3963], ["O", 0.3495, 0.9347, 0.6023], ["O", 0.7139, 0.2967, 0.7062], ["Ti", 0.4689, 0.3634, 0.598], ["O", 0.3465, 0.1835, 0.6104], ["O", 0.8444, 0.9272, 0.2217], ["O", 0.0342, 0.5968, 0.3004], ["O", 0.1216, 0.2229, 0.7428], ["Si", 0.7518, 0.4809, 0.393], ["O", 0.4756, 0.5315, 0.6027], ["O", 0.5612, 0.3357, 0.8086], ["Si", 0.8573, 0.3483, 0.7332], ["Si", 0.3853, 0.3102, 0.2963], ["Si", 0.6594, 0.5973, 0.4731], ["O", 0.1847, 0.6663, 0.5989], ["O", 0.333, 0.1203, 0.7846], ["O", 0.3696, 0.6386, 0.2775], ["Si", 0.2235, 0.3671, 0.7659], ["Si", 0.5649, 0.2825, 0.8633], ["O", 0.5008, 0.5134, 0.459], ["O", 0.248, 0.5781, 0.887], ["O", 0.5054, 0.3453, 0.9026], ["O", 0.0327, 0.1703, 0.277], ["Ti", 0.0229, 0.5471, 0.5724], ["Si", 0.8736, 0.2231, 0.5568], ["O", 0.7479, 0.9638, 0.3816], ["O", 0.7857, 0.0849, 0.2988], ["O", 0.4818, 0.7021, 0.7032], ["Ti", 0.8271, 0.9636, 0.6326], ["O", 0.2628, 0.4772, 0.7232], ["O", 0.95, 0.5142, 0.2099], ["Si", 0.6638, 0.0908, 0.4804], ["O", 0.3036, 0.2285, 0.447], ["O", 0.1983, 0.9026, 0.8418], ["Si", 0.88, 0.8668, 0.7602], ["Ti", 0.0361, 0.8971, 0.3669], ["O", 0.5943, 0.0686, 0.3596], ["O", 0.5704, 0.79, 0.2185], ["Si", 0.1237, 0.4038, 0.4998], ["Si", 0.0384, 0.8607, 0.6678], ["O", 0.894, 0.0143, 0.7673], ["O", 0.9115, 0.5407, 0.384], ["Si", 0.8813, 0.8648, 0.463], ["O", 0.3138, 0.1654, 0.2694], ["O", 0.3543, 0.3627, 0.7849], ["Si", 0.908, 0.5086, 0.266], ["O", 0.5099, 0.6947, 0.5261], ["O", 0.1515, 0.4011, 0.8096], ["Ti", 0.8877, 0.9909, 0.277], ["O", 0.1119, 0.7969, 0.3551], ["O", 0.7247, 0.1672, 0.5317], ["O", 0.3319, 0.5348, 0.3655], ["O", 0.4068, 0.1165, 0.3863], ["Si", 0.0767, 0.6428, 0.7096], ["O", 0.1689, 0.6214, 0.3866], ["O", 0.9581, 0.0803, 0.6737], ["O", 0.0716, 0.6995, 0.7639], ["Si", 0.1375, 0.4457, 0.8644], ["O", 0.9214, 0.3626, 0.5875], ["Si", 0.5317, 0.6875, 0.5853], ["O", 0.9166, 0.8102, 0.8086], ["O", 0.488, 0.3116, 0.7181], ["O", 0.8941, 0.2298, 0.731], ["Si", 0.87, 0.429, 0.8463], ["O", 0.696, 0.605, 0.5311], ["O", 0.3202, 0.3996, 0.2798], ["O", 0.9747, 0.4819, 0.7059], ["O", 0.4169, 0.9455, 0.7956], ["O", 0.5878, 0.9272, 0.4823], ["O", 0.9765, 0.3921, 0.8709], ["O", 0.696, 0.7783, 0.5971], ["O", 0.1943, 0.9736, 0.6613], ["O", 0.3816, 0.6939, 0.4443], ["O", 0.9289, 0.6367, 0.5691], ["O", 0.8495, 0.3884, 0.789], ["O", 0.5441, 0.3873, 0.2828], ["O", 0.1723, 0.4367, 0.4426], ["Si", 0.8642, 0.0874, 0.4133], ["O", 0.092, 0.5222, 0.5162], ["O", 0.4483, 0.7588, 0.6075], ["Si", 0.2841, 0.5005, 0.3085], ["Si", 0.2662, 0.5736, 0.411], ["Si", 0.5324, 0.7277, 0.2726], ["H", 0.0298, 0.5106, 0.2012], ["H", 0.6673, 0.8375, 0.2113], ["H", 0.7651, 0.279, 0.2779], ["H", 0.2231, 0.1353, 0.2588], ["H", 0.1962, 0.3242, 0.9246], ["H", 0.5618, 0.4387, 0.911], ["H", 0.0395, 0.2419, 0.9095], ["H", 0.3932, 0.7198, 0.8737]]}, "definitions": "The barrier for holes is the channel's valence edge less the insulator's, and that for electrons is the insulator's conduction edge less the channel's. By our own rule, the glass's valence edge passes over one filled level for every 20 anions, which in oxides usually puts it 0.2 to 0.7 eV under the highest, and with nitrogen can put it further. Its conduction edge passes over up to as many empty levels that are spread over fewer than ten atoms.", "notes_on_the_results": {"caveats": ["The barriers rest on the dipoles of the film's faces, which the potential and the assumed amount of hydrogen set, and the standard errors leave that out. The potential feels no long-range field, and nothing keeps a film unpolarised. So a stack's barriers are for the film's middle, between faces whose own can differ by up to 1 eV in the stacks that count. An insulator that is grown on a sheet may meet it quite differently, and its screening of the sheet's gap isn't included."]}, "run_times": ["r²SCAN and HSE06 on the channel in our DFT code, 2 runs (3 to 12 atoms): 10 to 58 s each on 16 vCPUs (AMD EPYC).", "melt, quench and vibrations of the glass with PET-MAD, 6 runs (120 atoms): 1,881 to 2,859 s each on 4 vCPUs (AMD EPYC).", "r²SCAN relaxation of the glass in our DFT code, 6 runs (120 atoms): 203 to 392 s each on 16 vCPUs (AMD EPYC).", "levels of the glass in our DFT code, once with HSE06 and twice with dielectric-dependent PBE0, 6 runs (120 atoms): 291 to 526 s each on 16 vCPUs (AMD EPYC, Intel Xeon).", "melt and quench of the film with PET-MAD, 16 runs (147 atoms): 1,664 to 4,268 s each on 4 vCPUs (AMD EPYC).", "relaxation of the sheet on the film with PET-MAD and D3, 16 runs (183 atoms): 338 to 1,310 s each on 4 vCPUs (AMD EPYC).", "r²SCAN+rVV10 relaxation of the stack in our DFT code, 16 runs (183 atoms): 90 to 190 s each on 16 vCPUs (AMD EPYC, Intel Xeon)."]}